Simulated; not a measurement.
{"formula": "CsLiPuS3", "space_group": "P2_1/m", "property": "refractive index and optical absorption", "method": {"name": "r²SCAN+rVV10 by independent particles, moved to HSE06's gap, without excitons, local fields, phonons or spin–orbit coupling", "program": "dft", "known_error": "We have no test on magnets, and in our tests on 54 other crystals with direct gaps over 1.2 eV, it missed the refractive index measured below the gap by 3% on average."}, "notes": ["Spin–orbit coupling, which is left out, splits a partly filled f shell, and may change the gap and this spectrum markedly.", "The onsets share the error of HSE06's gap. We have no test on such magnets, and in our tests on four magnetic dioxides of actinides HSE06 missed the measured gap by 0.3 eV on average.", "Coordinates of k are in the reciprocal axes of the conventional cell.", "The remaining notes are on the crystal's structure and ground state.", "A partly filled 5f shell has several states in r²SCAN, and a calculation can end in one that is up to 0.1 eV per atom above the lowest, with another gap and another ranking of the magnetic orders.", "r²SCAN puts the filled 5f levels of plutonium too high and the empty ones too low, so the real gap may be much wider than r²SCAN's.", "r²SCAN+rVV10 can choose the wrong magnetic order, or give one to a crystal that really has none."], "caution": "Some of these results are doubtful; see the notes after them.", "values": {"refractive_index_at_long_wavelengths": 2.27, "electronic_permittivity": 5.15, "refractive_index_at_589_nm": 2.42, "refractive_index_at_589_nm_by_polarisation": {"at 17° from a": 2.12, "at 37° from c": 2.57, "along b": 2.56}, "birefringence_at_long_wavelengths": 0.319, "birefringence_at_589_nm": 0.452, "abbe_number": null, "onset_of_direct_absorption_at_1_per_μm_eV": 1.81, "onset_above_band_gap_eV": 0.04, "onset_of_direct_absorption_at_10_per_μm_eV": 2.63, "direct_absorption_at_589_nm_per_μm": 5.5, "efficiency_of_an_ideal_solar_cell_0.5_μm_thick_by_direct_absorption_percent": 26.1}, "structure": {"cell": {"a": 9.031, "b": 4.129, "c": 9.545, "beta": 110.07}, "sites": [["Cs", "2e", 0.2201, 0.25, 0.2638], ["Li", "2e", 0.0781, 0.25, 0.5976], ["Pu", "2e", 0.6807, 0.25, 0.1516], ["S", "2e", 0.1344, 0.25, 0.8652], ["S", "2e", 0.5211, 0.25, 0.8506], ["S", "2e", 0.8023, 0.25, 0.4413]], "relaxed_in": "r²SCAN+rVV10", "starting_structure": "a calculated one from the Alexandria database"}, "ground_state": {"method": "r²SCAN+rVV10", "program": "dft", "energy_above_hull_meV_per_atom": 6, "magnetic_order": "ferromagnetic", "kind_of_order_is_decided_in_this_method": false}, "notes_on_the_results": {"notes": ["Every transition is moved up by 1.07 eV, which makes the least direct gap 1.80 eV, as in HSE06. The band gap in HSE06 is 1.77 eV, and without phonons nothing is absorbed between the two.", "The transition across r²SCAN+rVV10's least direct gap, at a point near k = (0.47, 0.19, −0.47), is forbidden or nearly so: its Kane energy 2|p|²/m is under 0.01 eV. No transition at that point up to 3.0 eV higher has a mean Kane energy of 1 eV.", "Some polarisation reaches 1 per μm at 1.80 eV, and at 2.34 eV all of them do, a spread of 0.53 eV. The first polarisation lies along b and the last at 35° from a, 90° apart.", "Up to 9 eV, the mean ε₂, smoothed by 0.1 eV, has peaks of 2.8 at 2.8 eV, 2.1 at 3.2 eV, 4.3 at 5.1 eV and 3.9 at 6.2 eV.", "Light of 589 nm lies above the direct gap, so the index there is the real part of a complex one, which we haven't tested and which can change fast with the wavelength. The mean index doesn't rise from 656 nm to 486, where it is 2.71 and 2.49, so it has no Abbe number.", "Sunlight (AM1.5G) offers 20.5 mA/cm² above the band gap of 1.77 eV, of which a film 500 nm thick on a mirror, with no reflection at its front, absorbs 19.3. With only the radiative loss of a perfect absorber with that gap, a film's efficiency would be 26.1%. That is as uncertain as the absorption near the edge.", "The shift exceeds the gap that it corrects, so the strength of the absorption near the edge is uncertain. Where that absorption is strong, the index is uncertain too, even at long wavelengths. In a magnet one shift for all transitions is crude, and those within an ion's own shell, which colour many such crystals, are missing. With Pu, spin–orbit coupling could lower the edge by anything from almost nothing to about 1.2 eV, and no value from this spectrum is corrected for that. If p, d or f levels of Pu form a band edge, spin–orbit coupling mixes them, which can brighten a weak or forbidden transition, though not one that parity forbids, and can shrink the spread between polarisations. r²SCAN+rVV10 misplaces the f levels of Pu, so the transitions from or to them are unreliable.", "The remaining notes are on the crystal's structure and ground state.", "The ground state's moments on plutonium are the spins alone, without the orbital moments that spin–orbit coupling brings. The real moments on plutonium, and their order, may be quite different, or they may vanish.", "The magnetic order is undecided, since the lowest states are too close to rank with confidence."]}, "run_times": {"this_property": ["HSE06 single point with band energies, 2 runs (12 atoms, 30 k-points, bands at 9 k-points, spin-polarised): 9.9 to 11 min each on 16 vCPUs (AMD EPYC).", "PBEsol+U single point, 2 runs (12 atoms, 12 k-points, spin-polarised): 10 to 20 s each on 4 vCPUs (AMD EPYC).", "PBEsol+U search for the lowest filling of the orbitals (12 atoms, 12 k-points, spin-polarised, light settings): 51 s on 4 vCPUs (AMD EPYC).", "r²SCAN+rVV10 single point with independent-particle optics, 2 runs (12 atoms, 120 k-points, spin-polarised): 73 s (1 k-point for the optics, 43 empty bands) and 9.3 min (84 empty bands, k·p interpolation between the k-points) on 16 vCPUs (AMD EPYC).", "Together these used 8.5 vCPU-hours."]}}